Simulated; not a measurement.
{"formula": "LiMnAs2O7", "space_group": "P1", "property": "band gap", "method": {"name": "HSE06, without phonons or spin–orbit coupling", "program": "dft", "known_error": "In our tests on 44 magnetic insulators of 3d metals, HSE06 missed the measured gap, mostly an edge of absorption, by 0.7 eV on average, and was usually too wide."}, "notes": ["Whether the gap is direct is judged in the zone of the magnetic cell, which is twice as large as the crystal's primitive cell and folds its bands.", "Excitations within a partly filled d shell can absorb light far below this gap.", "The remaining notes are on the crystal's structure and ground state.", "r²SCAN+U can choose the wrong magnetic order, or give one to a crystal that really has none."], "structure": {"cell": {"a": 4.731, "b": 5.205, "c": 5.475, "alpha": 103.83, "beta": 95.24, "gamma": 99.9}, "sites": [["Li", "1a", 0, 0, 0], ["Mn", "1a", 0.0242, 0.3341, 0.5841], ["As", "1a", 0.4382, 0.8825, 0.4538], ["As", "1a", 0.625, 0.436, 0.0152], ["O", "1a", 0.2094, 0.0641, 0.3595], ["O", "1a", 0.3069, 0.6413, 0.5863], ["O", "1a", 0.3055, 0.2428, 0.8767], ["O", "1a", 0.548, 0.7498, 0.1644], ["O", "1a", 0.7524, 0.0463, 0.6428], ["O", "1a", 0.8036, 0.307, 0.2157], ["O", "1a", 0.8525, 0.5695, 0.832]], "relaxed_in": "r²SCAN+U (U = 1.7 eV on Mn)", "starting_structure": "a calculated one from the Alexandria database"}, "values": {"band_gap_eV": 2.83, "gap_type": "indirect", "least_direct_gap_eV": 3.02, "sizes_of_the_largest_moments_within_atomic_spheres_μB": {"Mn": 3.32}}, "ground_state": {"method": "r²SCAN+U", "program": "dft", "energy_above_hull_meV_per_atom": 14, "band_gap_eV": 1.3, "magnetic_order": "antiferromagnetic"}, "run_times": {"this_property": ["HSE06 single point with band energies (22 atoms, 32 k-points, bands at 10 k-points, spin-polarised): 2.0 min on 16 vCPUs (Intel Xeon)."]}}